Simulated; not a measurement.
{"formula": "C17H14S", "space_group": "P-1", "property": "spin–orbit splittings at the band edges", "method": {"name": "r²SCAN with spin–orbit coupling", "program": "dft", "known_error": "In our tests on 11 semiconductors with no atom heavier than tellurium, r²SCAN's split-off energies were typically 5% under the measured ones (in Carrier and Wei, arXiv:cond-mat/0403409), while its gaps are usually too narrow, and its spin splittings have had only one test against measurement (Sakano et al., arXiv:1205.3005)."}, "notes": ["The bands, and so the gap, were made self-consistent with spin–orbit coupling, with no atom moved.", "The crystal has an inversion, which with time reversal keeps every level twofold, so no band's spins are split.", "Coordinates of k are in the reciprocal axes of the conventional cell.", "The remaining notes are on the crystal's structure and ground state.", "In a crystal of molecules, the gap in r²SCAN+rVV10 was typically 35 to 45% narrower than by G₀W₀ in our tests."], "values": {"r²SCAN_gap_without_the_coupling_eV": 3.33, "r²SCAN_gap_with_the_coupling_eV": 3.33, "valence_top_at": "zone-boundary point k = (0.5, 0, −0.5)", "conduction_bottom_at": "zone-boundary point k = (0, 0.5, −0.5)", "valence_spin_splitting_meV": 0, "valence_spin_splitting_coefficient_α_eV_Å": 0, "conduction_spin_splitting_meV": 0, "conduction_spin_splitting_coefficient_α_eV_Å": 0}, "structure": {"cell": {"a": 8.063, "b": 8.231, "c": 10.37, "alpha": 105.56, "beta": 106.11, "gamma": 104.19}, "sites": [["C", "2i", 0.0219, 0.2324, 0.4457], ["C", "2i", 0.0542, 0.0329, 0.2452], ["C", "2i", 0.0748, 0.9263, 0.8487], ["C", "2i", 0.1036, 0.1126, 0.3931], ["C", "2i", 0.106, 0.7251, 0.6484], ["C", "2i", 0.1546, 0.8032, 0.7969], ["C", "2i", 0.1658, 0.6101, 0.9525], ["C", "2i", 0.1864, 0.4271, 0.8859], ["C", "2i", 0.2794, 0.7507, 0.9044], ["C", "2i", 0.3201, 0.5681, 0.3332], ["C", "2i", 0.3409, 0.4763, 0.8347], ["C", "2i", 0.3358, 0.7473, 0.3628], ["C", "2i", 0.3909, 0.6513, 0.8468], ["C", "2i", 0.4285, 0.2011, 0.7394], ["C", "2i", 0.4319, 0.5051, 0.2668], ["C", "2i", 0.4407, 0.3811, 0.7701], ["C", "2i", 0.4599, 0.8615, 0.3264], ["H", "2i", 0.0222, 0.6016, 0.9188], ["H", "2i", 0.06, 0.2946, 0.5611], ["H", "2i", 0.0606, 0.3326, 0.7962], ["H", "2i", 0.1152, 0.9903, 0.9641], ["H", "2i", 0.1168, 0.9389, 0.203], ["H", "2i", 0.1676, 0.63, 0.6062], ["H", "2i", 0.205, 0.0827, 0.4674], ["H", "2i", 0.2155, 0.3614, 0.9642], ["H", "2i", 0.2208, 0.6541, 0.0694], ["H", "2i", 0.2246, 0.4799, 0.3617], ["H", "2i", 0.2518, 0.7996, 0.4163], ["H", "2i", 0.3312, 0.1123, 0.7663], ["H", "2i", 0.366, 0.8727, 0.9989], ["H", "2i", 0.4695, 1.0009, 0.3512], ["S", "2i", 0.439, 0.2873, 0.2197]], "relaxed_in": "r²SCAN+rVV10", "starting_structure": "a measured one from the Crystallography Open Database"}, "ground_state": {"method": "r²SCAN+rVV10", "program": "dft", "energy_above_hull_meV_per_atom": 143, "magnetic_order": "none"}, "notes_on_the_results": {"notes": ["Without the coupling, neither edge is a threefold level that lies clear of the other bands, so no split-off energy is given."]}, "run_times": {"this_property": ["r²SCAN single point, 2 runs (64 atoms): 8 s (18 k-points) and 15 s (72 k-points) on 16 vCPUs (AMD EPYC).", "r²SCAN single point with band energies, 3 runs (64 atoms, 18 k-points): from 13 s (bands at 30 k-points) to 25 s (bands at 97 k-points) on 16 vCPUs (AMD EPYC), summing to 58 s.", "r²SCAN+SOC single point with band energies (64 atoms, 18 k-points, with a search for the band edges over many further k-points): 24 s on 16 vCPUs (AMD EPYC).", "Together these used 28 vCPU-minutes."]}}